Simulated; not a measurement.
{"formula": "Ba2HoCu4O8", "space_group": "Cmmm", "property": "plasma frequency and Fermi velocity", "method": {"name": "r²SCAN", "program": "Our DFT code and BoltzTraP2 26.3.1", "known_error": "In our tests on 28 metals, its plasma frequencies missed the measured ones by 13% in the median and were mostly too high, most of all in the magnets Fe and FeSn, at 1.7 and 2.6 times the measured."}, "notes": ["BoltzTraP2 interpolated the bands from 1138 irreducible k-points. The sums over the Fermi surface are at 300 K, without spin–orbit coupling. The plasma frequency is Drude's, unscreened. All electrons are taken to have one mean free path λ, which isn't calculated. Correlations that make electrons heavier are left out.", "These are the figures of the magnetic order that is given, and can change much with that order.", "The remaining notes are on the crystal's structure and ground state.", "Ho is calculated as trivalent, with its 4f electrons held in the core, so their moment and levels are left out. Its PAW file is pslibrary's, regenerated with an added f projector that was set by agreement with VASP.", "Without a U, r²SCAN can turn an insulating oxide or halide with moments into a metal.", "r²SCAN can give a metal moments that are too large, or that the real one lacks, and can choose the wrong order."], "caution": "Some of these results are doubtful; see the notes after them.", "structure": {"cell": {"a": 3.849, "b": 27.079, "c": 3.847}, "sites": [["Ba", "4i", 0, 0.1349, 0], ["Ho", "2a", 0, 0, 0], ["Cu", "4j", 0, 0.2872, 0.5], ["Cu", "4j", 0, 0.4397, 0.5], ["O", "4i", 0, 0.4478, 0], ["O", "4j", 0, 0.0519, 0.5], ["O", "4j", 0, 0.2182, 0.5], ["O", "4j", 0, 0.3545, 0.5]], "relaxed_in": "r²SCAN", "starting_structure": "a calculated one from the Materials Project"}, "values": {"plasma_frequency_eV": 2.4, "rms_fermi_velocity_1e5_m_per_s": 4.47, "resistivity_times_mean_free_path_1e-16_ohm_m2": 39.7, "lowest_plasma_frequency_eV": 0.53, "highest_plasma_frequency_eV": 3.97, "resistivity_times_mean_free_path_along_best_axis_1e-16_ohm_m2": 15.0, "resistivity_times_mean_free_path_along_worst_axis_1e-16_ohm_m2": 702}, "ground_state": {"method": "r²SCAN", "program": "our DFT code", "energy_above_hull_meV_per_atom": 0, "magnetic_order_without_4f_moments": "antiferromagnetic"}, "notes_on_the_results": {"notes": ["The plasma frequency is 3.97 eV along a, 1.10 along c and 0.53 along b, with a root mean square of 2.40. On their own k-mesh, these sums have 0.15 states per eV and atom at the Fermi level.", "The resistivity times λ is 15.0 × 10⁻¹⁶ Ω m² along a, 132 along c and 702 along b, with a harmonic mean of 39.7.", "Its free electrons move almost only along one direction. Such a metal often opens a gap by a Peierls distortion, which needs a larger cell or less symmetry than the relaxation allows."]}, "run_times": {"this_property": ["Our DFT code, r²SCAN single point with band energies, 14 runs (30 atoms, 242 k-points, spin-polarised): from 91 s (bands at 59 k-points) to 2.8 min (bands at 285 k-points) on 16 vCPUs (AMD EPYC), summing to 30 min.", "BoltzTraP2, band interpolation and Boltzmann transport, 4 runs (30 atoms, 10 bands): from 3 s (59 irreducible k-points) to 7 s (1,138 irreducible k-points) on 4 vCPUs (Intel Xeon), summing to 16 s.", "Together these used 8.0 vCPU-hours."]}}